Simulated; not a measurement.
{"formula": "ZrTe5", "space_group": "Cm", "property": "Bader charges", "method": {"name": "r²SCAN+rVV10, with Bader's analysis of the density", "program": "our DFT code", "known_error": "In our tests on over 100 crystals, our DFT code's and VASP's mean charges of an element differed by 0.01 e in the median, and by about 0.3 e at most, in perchlorates, where our DFT code's match a calculation with all the electrons."}, "notes": ["Sites are numbered by element in the order of the structure's list, and are given only where an element's atoms differ by 0.05 e or more.", "A Bader charge is not an oxidation state: in a salt it's usually smaller, and in an alloy it also counts how the atoms share the space.", "Our own script averages the atoms' charges, and gives any maximum of the density on a bond between two like atoms of a non-metal or metalloid to those atoms.", "The values leave out spin–orbit coupling.", "The remaining notes are on the crystal's structure and ground state.", "With spin–orbit coupling a gap in r²SCAN+rVV10 is usually too narrow, so it needn't be nearer the real one than the gap without."], "caution": "The crystal's structure or ground state is in some doubt; see the notes after the results.", "structure": {"cell": {"a": 13.897, "b": 3.998, "c": 8.904, "beta": 127.44}, "sites": [["Zr", "2a", 0, 0, 0], ["Te", "2a", 0.0572, 0, 0.7295], ["Te", "2a", 0.3664, 0, 0.681], ["Te", "2a", 0.5167, 0, 0.2618], ["Te", "2a", 0.6951, 0, 0.191], ["Te", "2a", 0.7523, 0, 0.9094]], "relaxed_in": "r²SCAN+rVV10", "starting_structure": "a calculated one from the Alexandria database"}, "values": {"mean_charges_e": {"Zr": 1.69, "Te": -0.34}, "charges_of_unlike_sites_e": {"Te1": 0.05, "Te2": -0.56, "Te3": -0.57, "Te4": -0.35, "Te5": -0.25}, "mean_basin_volumes_Å3": {"Zr": 14.7, "Te": 36.4}}, "ground_state": {"method": "r²SCAN+rVV10", "program": "our DFT code", "energy_above_hull_meV_per_atom": 41, "magnetic_order": "none"}, "notes_on_the_results": {"notes": ["The remaining notes are on the crystal's structure and ground state.", "The crystal lies 41 meV per atom above another structure of this formula, one from the Materials Project in space group Cmcm.", "In r²SCAN+rVV10, a gap as narrow as this crystal's is often half the real one, or less."]}, "run_times": {"this_property": ["Our DFT code, r²SCAN+rVV10 single point with Bader charges (6 atoms, 225 k-points): 39 s on 4 vCPUs (AMD EPYC)."]}}